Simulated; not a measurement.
{"formula": "ZnIn2Ga", "space_group": "P4/mmm", "property": "electric field gradients and quadrupole couplings", "method": {"name": "r²SCAN", "program": "dft", "known_error": "In our tests on 74 crystals, 83 quadrupole couplings of various elements lay typically 10% from the measured ones, and within 25% four times in five, though small ones can be far off."}, "notes": ["The gradients are for atoms at rest. Vzz is the tensor's principal value of largest size. A coupling is the size of eQVzz/h, for the isotope's tabulated quadrupole moment Q (Stone, IAEA, INDC(NDS)-0833, 2021).", "Spin–orbit coupling is left out, which can move the gradients at and beside In. In our tests it moved some heavy elements' by next to nothing, and Bi's in Bi₂Se₃ by over half."], "caution": "Some of these results are doubtful; see the notes after them.", "values": {"sites": {"Zn": {"Vzz_1e21_V_per_m2": -0.68, "asymmetry": 0.0, "isotope": "67Zn", "quadrupole_coupling_size_MHz": 1.99, "highest_NQR_line_MHz": 0.598}, "In": {"Vzz_1e21_V_per_m2": null}, "Ga": {"Vzz_1e21_V_per_m2": -0.57, "asymmetry": 0.0, "Vzz_axis": "along c", "isotope": "69Ga", "quadrupole_coupling_size_MHz": 2.34, "highest_NQR_line_MHz": 1.17}}}, "structure": {"cell": {"a": 3.181, "c": 8.349}, "sites": [["Zn", "1a", 0, 0, 0], ["In", "2h", 0.5, 0.5, 0.2387], ["Ga", "1b", 0, 0, 0.5]], "relaxed_in": "r²SCAN", "starting_structure": "a calculated one from the Alexandria database"}, "ground_state": {"method": "r²SCAN", "program": "dft", "energy_above_hull_meV_per_atom": 130, "magnetic_order": "none"}, "notes_on_the_results": {"notes": ["In 10²¹ V/m², Vzz comes out as +0.3 (asymmetry 0.00) at In. That isn't given as a value, since it changes much with the k-points.", "At Ga, a coarser mesh of k-points changes the gradient by 7%.", "By Löwdin's projections, Ga's p orbital along the axis of Vzz holds 0.57 electrons, and the two across it 0.56 each on average. These counts move charge from anions to cations, so they compare only between sites with like neighbours, and to about 0.03 electron. In our tests an imbalance of under 0.2 electron followed the gradient poorly.", "At Zn, a coarser mesh of k-points may change the gradient by up to a quarter, or by 0.04 × 10²¹ V/m² where it is small.", "The remaining notes are on the crystal's structure and ground state.", "The crystal's relaxation moved far from the starting structure."]}, "run_times": {"this_property": ["r²SCAN single point with electric field gradients (4 atoms, 11,664 k-points): 20 s on 16 vCPUs (Intel Xeon).", "r²SCAN single point with electric field gradients (4 atoms, 4,536 k-points): 43 s on 4 vCPUs (Intel Xeon).", "r²SCAN single point (4 atoms, 2,366 k-points): 22 s on 4 vCPUs (Intel Xeon).", "Together these used 9.7 vCPU-minutes."]}}